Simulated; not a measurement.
{"subject": "Diffusion of Mo along the coincidence interface of Cu(111) with Ti-terminated TiN(111)", "series": ["Solutes and the host's own atoms diffusing along the coincidence interface of Cu(111) with Ti-terminated TiN(111), in which the moving element changes", "Diffusion of Mo along interfaces of Cu (fcc), in which the liner or cap changes"], "method": "Plane-wave PAW r²SCAN, at a cutoff of 510 eV, with no spin–orbit coupling, zero-point energy, tunnelling or entropy. The periodic cell has 147 sites and one defect, 8.8 Å from its images. Its size is fixed, as are the atoms at its second interface, 14.7 Å away through the Cu and 9.6 Å on the other side. The perfect crystal's cell has 108 sites, and meshes that are about as dense. A learned potential proposed the defect's forms and the hops between them, some of several atoms at once, from 4.5 Å into the Cu, where heights are negative, to 1.0 Å beyond the interface. The guest wasn't tried on the sites of the TiN or inside that, where it may lie lower. An optimiser of ours then relaxed on r²SCAN's forces the forms that might be lowest, and the forms and saddles of the lowest routes, aiming at 0.03 eV/Å, on 6 k-points and with a Gaussian smearing of 0.25 eV. Hops in which atoms pass from site to site in a ring round the cell were left out. Each relaxed hop was traced from end to end, in steps that move no atom by more than about 1 Å, so a short one may have no points but its ends and its top. No frequencies were calculated. Each energy is a single point on 35 k-points, with a search for lower electronic states, extrapolated from a smearing of 0.15 eV. There the program solves a few k-points and interpolates to the rest, and the search's trials take a coarser mesh. The other methods are such single points on r²SCAN's deciding structures, on 35 k-points, scaled to their own volume of Cu: PBEsol (480 eV, lengths × 0.9964) and RPBE (480 eV, lengths × 1.0269). Lengths, charges and moments are r²SCAN's. A route is a chain of hops that carries Mo on without end, at least partly along the named direction, and its migration barrier is its highest point over that defect's lowest form. A guest and its vacancy or extra atom travel together, within about half the cell's width, so routes on which they part are left out. Each activation energy counts from the lowest state in its own cell, so where the interface binds the mover it can have a higher one than the crystal and still carry more. An activation energy adds the cost of forming that defect from the lowest state of Mo in the same cell, with the host's atoms taken from or given to the perfect crystal.", "known_errors": "In random cases without a gap, a second search, twice as hard and on another potential, changed the easiest direction's value by 0.03 eV on average (2% of the mean value), and by over 0.1 eV in 4 of 32, and the other direction's by 0.02 eV on average (1% of the mean value), and by over 0.1 eV in 3 of 32. In tests, mostly of metals' grain boundaries, a new search in a cell of about twice the area changed the easiest direction's value by 0.15 eV on average (8% of the mean value), and by over 0.1 eV in 7 of 12, and the other direction's by 0.13 eV on average (6% of the mean value), and by over 0.1 eV in 3 of 11. One ordered boundary or interface at 0 K isn't a real one, which is more disordered and has many routes.", "lab_check": "This sort missed its lab check, of activation energies along wires' interfaces. Differences between liners or caps were off by 0.39 eV, or 128% of their measured size. Real liners and caps are often amorphous, and ours are crystals.", "clean_interface": {"method": "r²SCAN", "surface_cells_of_wire_and_partner": [4, 3], "angle_between_their_shortest_lattice_vectors_deg": 30.0, "wire_strain_percent": 0, "partner_principal_strains_percent": [-2.4, -2.4], "wire_thickness_A": 14.7, "partner_thickness_A": 9.6, "wire_atoms_in_a_full_layer": 12, "wire_atoms_added_at_the_interface": 0, "wires_outer_layers": [{"atoms": 12, "spacing_from_the_partners_first_layer_A": 2.27}], "pairs_across_the_interface": {"Cu-N": {"shortest_A": 3.52}, "Cu-Ti": {"shortest_A": 2.5, "within_3.5_A": {"pairs_per_nm2": 54.2, "mean_A": 2.87}}}, "work_of_separation_J_m2": 3.65, "work_of_parting_one_layer_within_the_wire_J_m2": 3.0, "found_by": "learned potentials' searches over translations and the number of the wire's atoms, with the lowest forms relaxed in r²SCAN. The orientation and termination were chosen, and the interface was kept sharp."}, "in_the_perfect_crystal": [{"defect": "Mo on a site", "searched": {"PET-MAD": {"starts": 5, "forms": 1}, "r²SCAN": {"forms": 1}}, "forms": [{"form": "A", "Mo": {"neighbours_A": {"Cu": [2.57, 2.57, 2.57, 2.57, 2.57, 2.57, 2.57, 2.57, 2.57, 2.57, 2.57, 2.57]}, "next_atom_beyond_those_A": 3.57, "Voronoi_volume_A3": 12.0, "from_the_nearest_Cu_site_A": 0.0, "Bader_charge_e": 0.55, "moment_muB": 0.0}, "over_the_lowest_form_eV": {"r²SCAN": 0.0}}], "lowest_form_over_the_lowest_state_of_Mo_here_eV": {"r²SCAN": 0.0, "PBEsol": 0.0, "RPBE": 0.0}}, {"defect": "Mo in place of Cu, with one Cu vacancy", "searched": {"PET-MAD": {"starts": 20, "forms": 6, "paths": 9}, "r²SCAN": {"forms": 6, "paths": 2}}, "forms": [{"form": "A", "Mo": {"neighbours_A": {"Cu": [2.56, 2.57, 2.57, 2.57, 2.57, 2.57, 2.57, 2.58, 2.58, 2.58, 2.58, 2.58]}, "next_atom_beyond_those_A": 3.56, "Voronoi_volume_A3": 12.1, "from_the_nearest_Cu_site_A": 0.02, "Bader_charge_e": 0.55, "moment_muB": 0.0}, "emptiest_Cu_site_before_it_was_emptied": {"neighbours_A": {"Cu": [2.53, 2.53, 2.53, 2.53, 2.53, 2.53, 2.53, 2.53, 2.53, 2.53, 2.53, 2.53]}, "next_atom_beyond_those_A": 3.58, "Voronoi_volume_A3": 11.4}, "nearest_atom_to_that_site_now_A": 2.47, "Mo_to_that_A": 4.36, "over_the_lowest_form_eV": {"r²SCAN": 0.0}}, {"form": "B", "Mo": {"neighbours_A": {"Cu": [2.56, 2.57, 2.57, 2.57, 2.57, 2.57, 2.57, 2.57, 2.57, 2.57, 2.57, 2.57]}, "next_atom_beyond_those_A": 3.57, "Voronoi_volume_A3": 12.0, "from_the_nearest_Cu_site_A": 0.0, "Bader_charge_e": 0.54, "moment_muB": 0.06}, "emptiest_Cu_site_before_it_was_emptied": {"neighbours_A": {"Cu": [2.53, 2.53, 2.53, 2.53, 2.53, 2.53, 2.53, 2.53, 2.53, 2.53, 2.53, 2.53]}, "next_atom_beyond_those_A": 3.58, "Voronoi_volume_A3": 11.4}, "nearest_atom_to_that_site_now_A": 2.49, "Mo_to_that_A": 3.58, "over_the_lowest_form_eV": {"r²SCAN": 0.06}}, {"form": "C", "Mo": {"neighbours_A": {"Cu": [2.53, 2.53, 2.53, 2.53, 2.57, 2.57, 2.61, 2.61, 2.61, 2.61, 2.63]}, "next_atom_beyond_those_A": 3.44, "Voronoi_volume_A3": 13.1, "from_the_nearest_Cu_site_A": 0.12, "Bader_charge_e": 0.57, "moment_muB": 0.87}, "emptiest_Cu_site_before_it_was_emptied": {"neighbours_A": {"Cu": [2.53, 2.53, 2.53, 2.53, 2.53, 2.53, 2.53, 2.53, 2.53, 2.53, 2.53, 2.53]}, "next_atom_beyond_those_A": 3.58, "Voronoi_volume_A3": 11.4}, "nearest_atom_to_that_site_now_A": 2.4, "Mo_to_that_A": 2.4, "over_the_lowest_form_eV": {"r²SCAN": 0.06}}, {"form": "D", "Mo": {"neighbours_A": {"Cu": [2.56, 2.56, 2.57, 2.57, 2.57, 2.57, 2.58, 2.58, 2.58, 2.58, 2.59, 2.6]}, "next_atom_beyond_those_A": 3.56, "Voronoi_volume_A3": 12.1, "from_the_nearest_Cu_site_A": 0.02, "Bader_charge_e": 0.55, "moment_muB": 0.46}, "emptiest_Cu_site_before_it_was_emptied": {"neighbours_A": {"Cu": [2.53, 2.53, 2.53, 2.53, 2.53, 2.53, 2.53, 2.53, 2.53, 2.53, 2.53, 2.53]}, "next_atom_beyond_those_A": 3.58, "Voronoi_volume_A3": 11.4}, "nearest_atom_to_that_site_now_A": 2.43, "Mo_to_that_A": 5.03, "over_the_lowest_form_eV": {"r²SCAN": 0.07}}], "lowest_form_over_the_lowest_state_of_Mo_here_eV": {"r²SCAN": 1.12, "PBEsol": 1.21, "RPBE": 0.97}, "main_hops": [{"hop": 1, "between_forms": ["C", "C"], "atoms_that_move_A": [["Mo", 2.28]], "Mo_at_the_top": {"neighbours_A": {"Cu": [2.43, 2.43, 2.43, 2.44, 2.75, 2.76, 2.76, 2.76]}, "next_atom_beyond_those_A": 3.27, "Voronoi_volume_A3": 15.1, "Bader_charge_e": 0.64, "moment_muB": 1.7}, "top_over_its_two_ends_eV": {"r²SCAN": [0.79, 0.79]}, "top_over_the_lowest_form_eV": {"r²SCAN": 0.86}}], "lowest_route_in_any_direction": {"hops_in_a_repeat": 5, "repeat_A": 2.53, "highest_hop": 1, "migration_barrier_eV": {"r²SCAN": 0.86, "PBEsol": 0.96, "RPBE": 0.9}}}, {"defect": "Mo as an interstitial, or on a site beside an interstitial Cu atom", "not_calculated": "The learned potential put this defect's forms, and any routes that it found, over 1 eV above another's."}], "at_the_interface": [{"defect": "Mo on a site", "searched": {"PET-MAD": {"starts": 20, "forms": 4}, "r²SCAN": {"forms": 3}}, "forms": [{"form": "A", "Mo": {"height_A": -1.09, "neighbours_A": {"Ti": [2.42], "Cu": [2.51, 2.58, 2.6, 2.6, 2.6, 2.6, 2.63, 2.64, 2.65]}, "next_atom_beyond_those_A": 3.12, "Voronoi_volume_A3": 13.1, "from_the_nearest_Cu_site_A": 0.15, "Bader_charge_e": 0.03, "moment_muB": 0.0}, "over_the_lowest_form_eV": {"r²SCAN": 0.0}}], "lowest_form_over_the_lowest_state_of_Mo_here_eV": {"r²SCAN": 0.0, "PBEsol": 0.0, "RPBE": 0.0}}, {"defect": "Mo in place of Cu, with one Cu vacancy", "searched": {"PET-MAD": {"starts": 96, "forms": 69, "paths": 210}, "r²SCAN": {"forms": 15, "paths": 18, "further_tops_looked_at": 10}}, "forms": [{"form": "A", "Mo": {"height_A": -1.06, "neighbours_A": {"Ti": [2.47, 2.88, 3.16], "Cu": [2.55, 2.56, 2.62, 2.62, 2.62, 2.63, 2.66, 2.68, 2.68]}, "next_atom_beyond_those_A": 3.49, "Voronoi_volume_A3": 13.4, "from_the_nearest_Cu_site_A": 0.32, "Bader_charge_e": -0.04, "moment_muB": 0.0}, "emptiest_Cu_site_before_it_was_emptied": {"height_A": -1.16, "neighbours_A": {"Cu": [2.4, 2.49, 2.53, 2.53, 2.54, 2.54, 2.54, 2.59, 2.66], "Ti": [2.5]}, "next_atom_beyond_those_A": 3.12, "Voronoi_volume_A3": 12.5}, "nearest_atom_to_that_site_now_A": 1.9, "Mo_to_that_A": 3.96, "over_the_lowest_form_eV": {"r²SCAN": 0.0}}, {"form": "B", "Mo": {"height_A": -1.05, "neighbours_A": {"Ti": [2.45, 2.87, 3.13], "Cu": [2.56, 2.6, 2.61, 2.61, 2.62, 2.62, 2.63, 2.64, 2.68]}, "next_atom_beyond_those_A": 3.47, "Voronoi_volume_A3": 13.2, "from_the_nearest_Cu_site_A": 0.29, "Bader_charge_e": -0.06, "moment_muB": 0.0}, "emptiest_Cu_site_before_it_was_emptied": {"height_A": -1.16, "neighbours_A": {"Cu": [2.4, 2.49, 2.53, 2.53, 2.54, 2.54, 2.54, 2.59, 2.66], "Ti": [2.5]}, "next_atom_beyond_those_A": 3.12, "Voronoi_volume_A3": 12.5}, "nearest_atom_to_that_site_now_A": 1.97, "Mo_to_that_A": 3.98, "over_the_lowest_form_eV": {"r²SCAN": 0.06}}, {"form": "C", "Mo": {"height_A": -1.09, "neighbours_A": {"Ti": [2.38], "Cu": [2.56, 2.58, 2.59, 2.6, 2.6, 2.61, 2.62, 2.68, 2.7]}, "next_atom_beyond_those_A": 3.28, "Voronoi_volume_A3": 13.3, "from_the_nearest_Cu_site_A": 0.39, "Bader_charge_e": 0.08, "moment_muB": 0.0}, "emptiest_Cu_site_before_it_was_emptied": {"height_A": -1.16, "neighbours_A": {"Cu": [2.4, 2.49, 2.53, 2.53, 2.54, 2.54, 2.54, 2.59, 2.66], "Ti": [2.5]}, "next_atom_beyond_those_A": 3.12, "Voronoi_volume_A3": 12.5}, "nearest_atom_to_that_site_now_A": 1.96, "Mo_to_that_A": 4.87, "over_the_lowest_form_eV": {"r²SCAN": 0.07}}, {"form": "D", "Mo": {"height_A": -1.06, "neighbours_A": {"Ti": [2.46, 2.86], "Cu": [2.55, 2.55, 2.57, 2.57, 2.63, 2.66, 2.67, 2.69]}, "next_atom_beyond_those_A": 3.23, "Voronoi_volume_A3": 14.2, "from_the_nearest_Cu_site_A": 0.36, "Bader_charge_e": -0.1, "moment_muB": 0.0}, "emptiest_Cu_site_before_it_was_emptied": {"height_A": -1.16, "neighbours_A": {"Cu": [2.4, 2.49, 2.53, 2.53, 2.54, 2.54, 2.54, 2.59, 2.66], "Ti": [2.5]}, "next_atom_beyond_those_A": 3.12, "Voronoi_volume_A3": 12.5}, "nearest_atom_to_that_site_now_A": 2.18, "Mo_to_that_A": 2.25, "over_the_lowest_form_eV": {"r²SCAN": 0.09}}, {"form": "E", "Mo": {"height_A": -1.07, "neighbours_A": {"Ti": [2.46, 2.8], "Cu": [2.46, 2.56, 2.58, 2.61, 2.7, 2.72, 2.75, 2.8]}, "next_atom_beyond_those_A": 3.25, "Voronoi_volume_A3": 14.1, "from_the_nearest_Cu_site_A": 0.69, "Bader_charge_e": -0.06, "moment_muB": 0.0}, "emptiest_Cu_site_before_it_was_emptied": {"height_A": -1.16, "neighbours_A": {"Cu": [2.4, 2.49, 2.53, 2.53, 2.54, 2.54, 2.54, 2.59, 2.66], "Ti": [2.5]}, "next_atom_beyond_those_A": 3.12, "Voronoi_volume_A3": 12.5}, "nearest_atom_to_that_site_now_A": 1.28, "Mo_to_that_A": 2.04, "host_atoms_well_off_their_sites": 4, "over_the_lowest_form_eV": {"r²SCAN": 0.39}}], "lowest_form_over_the_lowest_state_of_Mo_here_eV": {"r²SCAN": 0.92, "PBEsol": 1.02, "RPBE": 0.9}, "main_hops": [{"hop": 1, "between_forms": ["one that isn't listed", "C"], "atoms_that_move_A": [["Cu", 1.92]], "Cu_at_the_top": {"height_A": -1.01, "neighbours_A": {"Cu": [2.31, 2.35, 2.41, 2.68], "Ti": [2.65, 2.7, 2.77]}, "next_atom_beyond_those_A": 2.92, "Voronoi_volume_A3": 14.6, "Bader_charge_e": -0.38, "moment_muB": -0.0}, "top_over_the_lowest_form_eV": {"r²SCAN": 0.6}}, {"hop": 2, "between_forms": ["one that isn't listed", "C"], "atoms_that_move_A": [["Cu", 2.46]], "Cu_at_the_top": {"height_A": -2.17, "neighbours_A": {"Cu": [2.32, 2.35, 2.4, 2.4, 2.67, 2.69, 2.71, 2.75]}, "next_atom_beyond_those_A": 3.11, "Voronoi_volume_A3": 14.2, "Bader_charge_e": 0.04, "moment_muB": 0.0}, "top_over_the_lowest_form_eV": {"r²SCAN": 0.63}}, {"hop": 3, "between_forms": ["one that isn't listed", "one that isn't listed"], "atoms_that_move_A": [["Cu", 2.29]], "Cu_at_the_top": {"height_A": -2.21, "neighbours_A": {"Cu": [2.34, 2.36, 2.37, 2.39]}, "next_atom_beyond_those_A": 2.66, "Voronoi_volume_A3": 14.4, "Bader_charge_e": 0.04, "moment_muB": -0.0}, "top_over_the_lowest_form_eV": {"r²SCAN": 0.64}}, {"hop": 4, "between_forms": ["E", "D"], "atoms_that_move_A": [["Mo", 1.71], ["Cu", 1.31], ["Cu", 1.06], ["Cu", 0.95]], "Mo_at_the_top": {"height_A": -1.0, "neighbours_A": {"Cu": [2.47, 2.54, 2.61, 2.83, 2.87, 2.93], "Ti": [2.53, 2.63, 2.93]}, "next_atom_beyond_those_A": 3.16, "Voronoi_volume_A3": 15.6, "Bader_charge_e": -0.17, "moment_muB": 0.0}, "top_over_its_two_ends_eV": {"r²SCAN": [0.29, 0.59]}, "top_over_the_lowest_form_eV": {"r²SCAN": 0.68}}], "lowest_route_along_[-101]": {"hops_in_a_repeat": 19, "repeat_A": {"[-101]": 2.53, "[1-21]": 4.38}, "highest_hop": 4, "migration_barrier_eV": {"r²SCAN": 0.68, "PBEsol": 0.74, "RPBE": 0.65}}, "lowest_route_along_[1-21]": {"hops_in_a_repeat": 19, "repeat_A": {"[-101]": 2.53, "[1-21]": 4.38}, "highest_hop": 4, "migration_barrier_eV": {"r²SCAN": 0.68, "PBEsol": 0.74, "RPBE": 0.65}}}, {"defect": "Mo as an interstitial, or on a site beside an interstitial Cu atom", "no_result": "No form of it was relaxed at the interface in an otherwise unchanged host."}], "result": {"in the perfect crystal": {"carried_in_r²SCAN_by": "Mo in place of Cu, with one Cu vacancy", "activation_energy_eV": {"r²SCAN": 1.97, "PBEsol": 2.17, "RPBE": 1.88}}, "along [-101]": {"carried_in_r²SCAN_by": "Mo in place of Cu, with one Cu vacancy", "activation_energy_eV": {"r²SCAN": 1.6, "PBEsol": 1.75, "RPBE": 1.54}}, "along [1-21]": {"carried_in_r²SCAN_by": "Mo in place of Cu, with one Cu vacancy", "activation_energy_eV": {"r²SCAN": 1.6, "PBEsol": 1.75, "RPBE": 1.54}}, "segregation_energy_eV_negative_if_bound": {"r²SCAN": -1.0, "PBEsol": -0.89, "RPBE": -0.91}, "easiest_top_over_the_lowest_state_in_the_perfect_crystal_eV": {"r²SCAN": 0.59, "PBEsol": 0.87, "RPBE": 0.63}, "easiest_direction_less_the_perfect_crystal_eV": {"r²SCAN": -0.37, "PBEsol": -0.42, "RPBE": -0.33}, "agreement": "The methods agree on the sign. In r²SCAN, PBEsol and RPBE the activation energy is lower along the interface. They span 0.09 eV, or 21% of the largest.", "with_the_segregation_energy_counted": {"about": "That difference plus the segregation energy is the change in the activation energy of the flux of Mo, while it's dilute and in equilibrium with the perfect crystal. A strongly bound one soon fills its sites, and then gains less.", "easiest_direction_less_the_perfect_crystal_eV": {"r²SCAN": -1.38, "PBEsol": -1.31, "RPBE": -1.24}, "agreement": "The methods agree on the sign. In r²SCAN, PBEsol and RPBE that flux has a lower activation energy along the interface. They span 0.14 eV, or 10% of the largest."}, "log10_rates": {"about": "The common logarithm of (kT/h) exp(−E/kT), per second, with that activation energy as E. The prefactor is assumed, and entropies and correlation are left out, so it may be off by a few powers of ten.", "at_100_C": {"easiest direction": {"r²SCAN": -8.7, "PBEsol": -10.7, "RPBE": -7.9, "spread": 2.8}, "perfect crystal": {"r²SCAN": -13.7, "PBEsol": -16.4, "RPBE": -12.5, "spread": 3.9}}, "at_400_C": {"easiest direction": {"r²SCAN": 1.2, "PBEsol": 0.0, "RPBE": 1.6, "spread": 1.6}, "perfect crystal": {"r²SCAN": -1.6, "PBEsol": -3.1, "RPBE": -0.9, "spread": 2.2}}}}, "structures": {"of": "Mo in place of Cu, with one Cu vacancy, at the interface, relaxed in r²SCAN", "cell_A": [[7.5849, 4.3791, 0.0], [-7.5849, 4.3791, 0.0], [0.0, 0.0, 24.2582]], "interface_at_z_A": 12.13, "symbols": "N N N Ti Ti Ti N N N Ti Ti Ti N N N Ti Ti Ti Cu Cu Cu Cu Cu Cu Cu Cu Cu Cu Cu Cu Ti Ti Ti N N N Ti Ti Ti N N N Ti Ti Ti Ti Ti Ti N N N Ti Ti Ti N N N Ti Ti Ti Ti Ti Ti N N N Ti Ti Ti N N N Ti Ti Ti Cu Cu Cu Cu Cu Cu Cu Cu Cu Cu Cu Cu Cu Cu Cu Cu Cu Cu Cu Cu Cu Cu Cu Cu Cu Cu Cu Cu Cu Cu Cu Cu Cu Cu Cu Cu Cu Cu Cu Cu Cu Cu Cu Cu Cu Cu Cu Cu Cu Cu Cu Cu Cu Cu Cu Cu Cu Cu Cu Cu Cu Cu Cu Cu Cu Cu Cu Cu Cu Cu Mo", "lowest_form_A": [[-1.7, 2.94, 19.38], [0.83, 1.48, 19.42], [3.36, 0.02, 19.42], [2.54, 1.51, 20.56], [-2.52, 4.37, 20.56], [-0.04, 2.94, 20.56], [-4.22, 7.32, 19.38], [-1.7, 5.86, 19.42], [0.83, 4.4, 19.42], [0.01, 5.89, 20.56], [-5.05, 8.75, 20.56], [-2.57, 7.32, 20.56], [0.83, 7.32, 19.38], [3.36, 5.86, 19.42], [5.89, 4.4, 19.42], [5.06, 5.89, 20.56], [0.01, 8.75, 20.56], [2.49, 7.32, 20.56], [0.97, 2.94, 22.84], [2.03, 0.63, 22.84], [4.56, 0.86, 22.84], [-1.7, 2.94, 22.77], [-1.56, 7.32, 22.84], [-0.5, 5.01, 22.84], [2.03, 5.24, 22.84], [-4.22, 7.32, 22.77], [3.5, 7.32, 22.84], [4.56, 5.01, 22.84], [7.08, 5.24, 22.84], [0.83, 7.32, 22.77], [2.53, 1.52, 13.25], [-2.53, 4.36, 13.26], [-0.02, 2.92, 13.28], [-0.88, 1.44, 14.4], [1.68, 0.02, 14.4], [1.66, 2.92, 14.48], [3.36, 0.01, 15.63], [-1.7, 2.92, 15.62], [0.83, 1.45, 15.65], [-0.01, 0.01, 16.91], [-0.02, 2.93, 16.91], [2.52, 1.47, 16.91], [1.67, 2.93, 18.18], [-0.85, 1.47, 18.18], [1.68, 0.02, 18.19], [0.03, 5.85, 13.25], [-5.1, 8.72, 13.28], [-2.56, 7.28, 13.28], [-3.38, 5.83, 14.43], [-0.85, 4.4, 14.42], [-0.85, 7.3, 14.41], [0.82, 4.39, 15.66], [-4.21, 7.3, 15.66], [-1.69, 5.84, 15.64], [-2.54, 4.38, 16.91], [-2.54, 7.31, 16.91], [-0.01, 5.85, 16.92], [-0.86, 7.32, 18.18], [-3.38, 5.85, 18.18], [-0.85, 4.4, 18.19], [5.04, 5.83, 13.12], [-0.0, 8.75, 13.26], [2.5, 7.3, 13.27], [1.68, 5.84, 14.43], [4.21, 4.38, 14.39], [4.2, 7.28, 14.4], [5.88, 4.39, 15.62], [0.83, 7.31, 15.64], [3.37, 5.84, 15.62], [2.52, 4.39, 16.92], [2.52, 7.31, 16.91], [5.05, 5.85, 16.9], [4.2, 7.31, 18.18], [1.68, 5.85, 18.18], [4.21, 4.4, 18.18], [2.13, 2.24, 0.66], [3.38, 0.07, 0.67], [0.82, 0.07, 0.66], [-0.41, 2.29, 0.66], [3.39, 1.58, 2.72], [2.12, 3.76, 2.73], [-0.41, 3.77, 2.73], [0.86, 1.58, 2.72], [-0.39, 0.89, 4.8], [-1.66, 3.08, 4.8], [0.87, 3.08, 4.78], [2.14, 0.89, 4.79], [0.89, 0.19, 6.84], [-0.38, 2.39, 6.84], [2.14, 2.4, 6.86], [3.41, 0.22, 6.88], [-0.39, 3.87, 8.88], [0.87, 1.68, 8.88], [3.37, 1.74, 8.96], [2.2, 3.93, 8.91], [2.04, 0.82, 10.93], [-0.45, 1.07, 11.01], [-1.64, 3.17, 11.06], [-0.39, 6.62, 0.66], [0.85, 4.45, 0.66], [-1.71, 4.45, 0.66], [-2.94, 6.67, 0.65], [0.87, 5.95, 2.73], [-0.41, 8.14, 2.73], [-2.94, 8.15, 2.73], [-1.67, 5.96, 2.72], [-2.93, 5.28, 4.79], [-4.19, 7.46, 4.8], [-1.66, 7.46, 4.81], [-0.39, 5.27, 4.79], [-1.65, 4.6, 6.84], [-2.92, 6.78, 6.87], [-0.37, 6.77, 6.87], [0.88, 4.58, 6.86], [-2.87, 8.3, 8.96], [-1.68, 6.12, 8.91], [0.88, 6.04, 8.96], [-0.34, 8.27, 8.93], [-1.53, 7.64, 11.02], [-0.55, 5.33, 10.92], [-3.02, 5.56, 11.05], [-4.0, 7.78, 11.08], [4.66, 6.62, 0.66], [5.9, 4.45, 0.66], [3.35, 4.45, 0.66], [2.12, 6.67, 0.65], [5.92, 5.96, 2.73], [4.65, 8.14, 2.73], [2.12, 8.15, 2.73], [3.39, 5.96, 2.73], [2.14, 5.27, 4.8], [0.87, 7.45, 4.79], [3.4, 7.46, 4.81], [4.67, 5.27, 4.8], [3.43, 4.59, 6.87], [2.15, 6.75, 6.87], [4.68, 6.78, 6.88], [5.95, 4.59, 6.88], [2.17, 8.2, 8.91], [3.46, 6.09, 8.97], [5.94, 6.1, 8.94], [4.7, 8.31, 8.94], [3.55, 7.63, 11.02], [2.29, 5.53, 11.06], [0.89, 7.46, 11.07], [1.02, 3.24, 11.07]], "top_of_the_easiest_route_A": [[-1.7, 2.94, 19.38], [0.83, 1.48, 19.42], [3.36, 0.02, 19.42], [2.54, 1.51, 20.56], [-2.52, 4.37, 20.56], [-0.04, 2.94, 20.56], [-4.22, 7.32, 19.38], [-1.7, 5.86, 19.42], [0.83, 4.4, 19.42], [0.01, 5.89, 20.56], [-5.05, 8.75, 20.56], [-2.57, 7.32, 20.56], [0.83, 7.32, 19.38], [3.36, 5.86, 19.42], [5.89, 4.4, 19.42], [5.06, 5.89, 20.56], [0.01, 8.75, 20.56], [2.49, 7.32, 20.56], [0.97, 2.94, 22.84], [2.03, 0.63, 22.84], [4.56, 0.86, 22.84], [-1.7, 2.94, 22.77], [-1.56, 7.32, 22.84], [-0.5, 5.01, 22.84], [2.03, 5.24, 22.84], [-4.22, 7.32, 22.77], [3.5, 7.32, 22.84], [4.56, 5.01, 22.84], [7.08, 5.24, 22.84], [0.83, 7.32, 22.77], [2.52, 1.48, 13.23], [-2.47, 4.39, 13.25], [0.04, 2.92, 13.19], [-0.82, 1.49, 14.42], [1.7, 0.02, 14.43], [1.69, 2.93, 14.44], [3.39, 0.02, 15.63], [-1.67, 2.95, 15.63], [0.85, 1.48, 15.65], [0.0, 0.02, 16.92], [0.0, 2.94, 16.91], [2.53, 1.48, 16.91], [1.68, 2.94, 18.18], [-0.85, 1.48, 18.18], [1.68, 0.02, 18.18], [0.02, 5.89, 13.26], [-5.04, 8.75, 13.27], [-2.54, 7.32, 13.26], [-3.34, 5.85, 14.41], [-0.82, 4.42, 14.41], [-0.84, 7.33, 14.42], [0.84, 4.4, 15.63], [-4.2, 7.31, 15.64], [-1.67, 5.87, 15.64], [-2.52, 4.4, 16.91], [-2.53, 7.32, 16.91], [0.0, 5.86, 16.91], [-0.85, 7.32, 18.18], [-3.37, 5.85, 18.18], [-0.84, 4.4, 18.18], [5.08, 5.86, 13.27], [0.04, 8.8, 13.26], [2.51, 7.3, 13.26], [1.7, 5.85, 14.43], [4.22, 4.4, 14.42], [4.22, 7.32, 14.4], [5.9, 4.4, 15.64], [0.85, 7.32, 15.65], [3.38, 5.86, 15.64], [2.53, 4.4, 16.91], [2.53, 7.32, 16.91], [5.06, 5.86, 16.91], [4.2, 7.32, 18.18], [1.68, 5.86, 18.18], [4.21, 4.4, 18.18], [2.07, 2.18, 0.66], [3.32, 0.02, 0.66], [0.76, 0.0, 0.65], [-0.47, 2.23, 0.65], [3.28, 1.47, 2.73], [2.02, 3.65, 2.74], [-0.52, 3.66, 2.72], [0.75, 1.47, 2.72], [-0.56, 0.72, 4.76], [-1.83, 2.92, 4.75], [0.71, 2.92, 4.79], [1.97, 0.74, 4.79], [0.67, -0.03, 6.8], [-0.63, 2.18, 6.78], [1.93, 2.2, 6.88], [3.2, 0.01, 6.86], [-0.62, 3.56, 8.87], [0.53, 1.4, 8.75], [3.1, 1.49, 8.96], [1.88, 3.64, 9.14], [0.86, -1.1, 11.08], [-1.12, 0.42, 11.03], [-1.84, 2.76, 11.05], [-0.45, 6.56, 0.66], [0.79, 4.39, 0.66], [-1.77, 4.38, 0.65], [-3.0, 6.61, 0.66], [0.76, 5.84, 2.73], [-0.52, 8.02, 2.72], [-3.05, 8.04, 2.74], [-1.78, 5.84, 2.72], [-3.08, 5.11, 4.79], [-4.34, 7.3, 4.82], [-1.81, 7.29, 4.8], [-0.54, 5.1, 4.8], [-1.85, 4.37, 6.82], [-3.11, 6.56, 6.88], [-0.59, 6.55, 6.86], [0.7, 4.37, 6.91], [-3.1, 7.98, 9.02], [-1.88, 5.76, 8.9], [0.6, 5.84, 8.98], [-0.61, 7.98, 8.92], [-1.42, 6.8, 11.04], [-3.24, 5.17, 10.98], [-4.28, 3.05, 10.93], [-4.23, 7.34, 11.12], [4.6, 6.56, 0.66], [5.84, 4.39, 0.66], [3.29, 4.38, 0.66], [2.06, 6.61, 0.66], [5.8, 5.84, 2.72], [4.53, 8.03, 2.72], [2.01, 8.04, 2.72], [3.28, 5.84, 2.73], [1.98, 5.1, 4.82], [0.71, 7.28, 4.78], [3.23, 7.3, 4.79], [4.5, 5.11, 4.8], [3.21, 4.36, 6.92], [1.93, 6.57, 6.87], [4.45, 6.56, 6.84], [5.73, 4.36, 6.87], [1.92, 8.07, 8.92], [3.12, 5.86, 8.91], [5.63, 5.81, 8.91], [4.47, 8.04, 8.88], [1.78, 5.38, 11.08], [4.14, 5.15, 11.02], [-0.43, 4.59, 11.04], [1.14, 1.71, 11.13]]}, "run_times": ["search for forms and paths on the learned potential PET-MAD, 25 runs (107 to 148 atoms): 1 to 4,255 s each on 8 vCPUs (AMD EPYC, AMD EPYC 9755, Intel Xeon).", "search for forms and paths on the learned potential PET-MAD, 4 runs (146 to 148 atoms): 25 to 2,805 s each on 16 vCPUs (AMD EPYC 9755, Intel Xeon Platinum 8488C).", "force constants on the learned potential PET-MAD, from which DFT's optimiser starts, 28 runs (146 to 148 atoms): 49 to 176 s each on 8 vCPUs (AMD EPYC 9755).", "r²SCAN relaxations of forms, paths and saddles in the DFT code, 33 runs (146 to 148 atoms): 25 to 278 s each on one H100.", "r²SCAN single point, with a search for lower electronic states, in the DFT code, 17 runs (107 to 147 atoms): 35 to 69 s each on one H100.", "PBEsol stresses of the perfect crystal, for its lattice, in the DFT code (1 atoms): 4 s on 16 vCPUs (AMD EPYC).", "PBEsol single point, with a search for lower electronic states, in the DFT code, 9 runs (107 to 147 atoms): 24 to 43 s each on one H100.", "RPBE stresses of the perfect crystal, for its lattice, in the DFT code (1 atoms): 5 s on 16 vCPUs (AMD EPYC).", "RPBE single point, with a search for lower electronic states, in the DFT code, 9 runs (107 to 147 atoms): 26 to 32 s each on one H100.", "r²SCAN single point, with a search for lower electronic states, in the DFT code (147 atoms): 46 s on one H200.", "PBEsol single point, with a search for lower electronic states, in the DFT code (147 atoms): 26 s on one H200.", "RPBE single point, with a search for lower electronic states, in the DFT code (147 atoms): 28 s on one H200.", "r²SCAN relaxations of forms, paths and saddles in the DFT code, 8 runs (107 to 108 atoms): 448 to 1,372 s each on 16 vCPUs (AMD EPYC 9755, Intel Xeon 6975P-C, Intel Xeon Platinum 8488C)."]}